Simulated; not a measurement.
{"step": "RuH(PF2)(PF3)2* → RuH(PF3)2* + PF2*", "face": "Ru(0001)", "about": "Part of a network of reactions for the thermal atomic layer deposition of Ru on itself. The slab was cut from the crystal at rev-vdW-DF2's lattice (a = 2.711, c = 4.276 Å), and is 6.4 Å thick, with its lowest 50% of atoms held. In rev-vdW-DF2's tests of this slab with Cl, CO and an adatom, a finer k-mesh than the energies' moved an energy of adsorption by up to 0.01 eV (0.5%), a wider cell (where the site was the same) by 0.01 eV (0.6%), and more held layers by 0.07 eV (3.3%), where the percentages are of those energies' mean size.", "method": "Plane-wave PAW DFT in our DFT code. rev-vdW-DF2 made the structures and vibrations, from starts that learned potentials proposed, and r²SCAN+rVV10, optB88-vdW and RPBE are single points on those structures. optB88-vdW is close kin to rev-vdW-DF2, so their agreement shows little, and RPBE has no dispersion, so it binds large fragments too weakly. A star marks what is adsorbed. Each fragment is alone in its cell on a clean face, where a film that grows is crowded and rough. Energies are electronic, with no zero-point energy unless they say so. The slab is Ru100, with its lowest 50 atoms held, in a cell of 1.59 nm² by 25 Å, with a dipole correction. Its k-mesh is 2×2 shifted for structures and 3×3 shifted for energies, which are extrapolated from a Gaussian smearing of 0.2 eV. Each energy had a search for lower electronic states. rev-vdW-DF2's also tested for a magnet, and the other methods have spin only where it found one. Wavenumbers are with the slab held still, so by the reduced mass the stretch of a bond to one of its atoms is too low, by up to about half where that atom is much the lighter. Reactants and products are each at their lowest found, and apart, from runs that aren't among those timed here. Atoms count as bonded within 1.22 times the sum of their covalent radii plus 0.1 Å, and hollows of different stacking aren't told apart.", "search": "The learned potential PET-MAD began 18 scans and 40 guesses with the bonds half made, and refined the lowest, which it also tried at 24 other places. Another learned potential climbed from 32 copies of the lowest tops. DFT tried 3 of the lowest paths, and a lower one may exist. Moves between sites and conformers are taken to be faster than the step. One calculator jumped between all these structures, which is the likely cause of any warning on its trajectory's energy.", "known_errors": ["Against 15 barriers of small molecules on Ru, Rh, Ir and NiAl, derived from measurements (three are those of functionals that match molecular beams, one of them RPBE), the mean absolute error was 0.41 eV (46% of the mean size) in rev-vdW-DF2, 0.50 (55%) in r²SCAN+rVV10, 0.35 (39%) in optB88-vdW and 0.16 (18%) in RPBE. On average rev-vdW-DF2 put the 7 from the gas 0.56 eV (77%) too low, the 5 splittings on the surface 0.29 eV (31%) too low and the 3 recombinations 0.28 eV (22%) too high. In rev-vdW-DF2, 29 differences between them of over 0.2 eV (0.87 on average) were 58% off, and 86% had the right sign. So rev-vdW-DF2 missed our pass mark (0.2 eV and 25%, with differences under 50% off and 85% right in sign). RPBE met it. Trends between faces are barely tested. No measured case had a halogen, a precursor or a large ligand, or was on Mo or a silicide.", "In all 26 whole reactions that were checked against tabulated enthalpies (of metal halides, carbonyls and RuO₄), all four methods put the way from the gaseous precursor to the film too far uphill, by a mean 1.6 to 1.9 eV a molecule (47% to 57% of the mean size). Their spread doesn't show this error, and how it's shared among the steps is unknown.", "A random 162 steps were searched again on PET-MAD alone, about three times as hard and from another seed. In rev-vdW-DF2 its top was over 0.1 eV lower (about 14% of a typical barrier) in 24, and that much higher in 11. Only 10 of the lower ones were converged saddles that lead to the products, and those were at most 0.5 eV lower.", "As a test of the program alone, VASP made r²SCAN+rVV10 single points on the same structures for 1099 steps of smaller fragments without spin. Its barriers differed from our DFT code's by a mean 0.004 eV (0.6% of their mean size), and by at most 0.03."], "outcome": "The top is a saddle that was converged on DFT's forces, with a negative curvature along its mode. DFT relaxations from its two sides gave the structures before and after it. Those could stop at 0.05 eV/Å, so either may be a shelf and no true minimum.", "top_above_the_reactants_eV": {"rev-vdW-DF2": 0.73, "r²SCAN+rVV10": 0.72, "optB88-vdW": 0.74, "RPBE": 0.7, "range": "0.04 eV, 6% of their mean size (0.02 eV without RPBE)"}, "reaction_energy_eV": {"r²SCAN+rVV10": 0.28, "optB88-vdW": 0.43, "RPBE": 0.57, "signs": "agree"}, "rates": {"about": "By transition-state theory, at kT/h over the highest in free energy of the top and the two sides, with no tunnelling, diffusion or count of equivalent paths. Where two fragments meet, a constant is per site, and is to be multiplied by both coverages. The adsorbate's atoms vibrate harmonically on a rigid slab, with imaginary modes and those under 50 cm⁻¹ raised to that, which understates the entropy of what is loosely bound.", "°C": [200, 300, 400], "forward": {"rev-vdW-DF2_zero_point_change_to_the_top_eV": -0.04, "rev-vdW-DF2_prefactor_over_the_top_at_300_°C_per_s": "8.4e+12", "log10_rate_constant_per_s": {"rev-vdW-DF2": [5.5, 6.9, 7.8], "r²SCAN+rVV10": [5.6, 6.9, 7.9], "optB88-vdW": [5.5, 6.8, 7.8], "RPBE": [5.8, 7.1, 8.0], "range": [0.3, 0.3, 0.2], "range_without_RPBE": [0.1, 0.1, 0.1]}}, "backward": {"rev-vdW-DF2_zero_point_change_to_the_top_eV": 0.03, "rev-vdW-DF2_prefactor_over_the_top_at_300_°C_per_s": "1.8e+12", "log10_rate_constant_per_s": {"rev-vdW-DF2": [8.2, 8.9, 9.4], "r²SCAN+rVV10": [7.2, 8.1, 8.7], "optB88-vdW": [8.7, 9.3, 9.7], "RPBE": [10.5, 10.8, 11.0], "range": [3.3, 2.7, 2.3], "range_without_RPBE": [1.5, 1.2, 1.0]}}}, "in_rev-vdW-DF2": {"apart": {"RuH(PF2)(PF3)2*": "Ru to 3 Ru; P to 3 Ru; H to 1 Ru", "RuH(PF3)2*": "Ru to 3 Ru; P to 1 Ru; H to 2 Ru", "PF2*": "P to 3 Ru"}, "along_the_path": {"before": {"eV_against_the_top_on_the_structures_mesh": -0.06, "parting_Ru1–P11_Å": 2.93, "bonded": "Ru to 3 Ru; P to 3 Ru; H to 1 Ru"}, "top": {"eV_against_the_top_on_the_structures_mesh": 0.0, "parting_Ru1–P11_Å": 3.74, "bonded": "Ru to 4 Ru; P to 3 Ru"}, "after": {"eV_against_the_top_on_the_structures_mesh": -0.05, "parting_Ru1–P11_Å": 4.19, "bonded": "Ru to 3 Ru; P to 3 Ru; H to 3 Ru"}}, "at_the_top": {"bonds_to_the_slab_Å": {"Ru1–Ru(s)": [2.52, 2.63, 3.0, 3.05], "P11–Ru(s)": [2.24, 2.26, 2.97]}, "own_bonds_Å": {"Ru1–P3": 2.19, "F2–P3": 1.58, "P3–F4": 1.58, "P3–F5": 1.59, "Ru1–P7": 2.21, "F6–P7": 1.58, "P7–F8": 1.58, "P7–F9": 1.58, "F10–P11": 1.61, "P11–F12": 1.61, "Ru1–H13": 1.66}, "bader_charge_e": -0.31, "bader_charges_e": {"Ru1": 0.04, "F2": -0.79, "P3": 2.36, "F4": -0.8, "F5": -0.81, "F6": -0.8, "P7": 2.38, "F8": -0.79, "F9": -0.79, "F10": -0.8, "P11": 1.43, "F12": -0.8}, "work_function_eV": {"clean": 5.29, "with_it": 5.61}, "d_band_centre_of_the_bonded_atoms_when_clean_eV": -1.46, "largest_move_of_a_slab_atom_Å": 0.24, "wavenumbers_cm-1": "7 22 24 31 34 43 48 58 83 115 124 130 162 166 181 197 206 229 251 287 315 324 344 345 363 381 406 483 494 601 736 762 775 796 807 821 832 847 1586", "structure_Å": "Ru1 0.00 0.00 2.11; F2 1.66 0.38 4.91; P3 1.77 -0.10 3.41; F4 2.45 -1.49 3.68; F5 3.08 0.72 3.05; F6 -2.80 -1.23 3.35; P7 -1.37 -0.66 3.72; F8 -1.83 0.33 4.86; F9 -0.91 -1.86 4.64; F10 -3.99 1.68 2.90; P11 -2.93 2.31 1.86; F12 -1.99 2.93 3.01; H13 0.25 -1.59 1.71; Ru(s) -0.86 -1.28 -0.03; Ru(s) -2.07 1.04 0.20; Ru(s) 1.88 -1.21 0.04; Ru(s) 0.57 1.20 -0.03; Ru(s) -4.91 1.09 0.02; Ru(s) -3.54 3.50 0.06"}}, "notes": ["Whatever has over nine atoms other than H is in a wider cell than the rest. Each energy is taken against its own cell's clean slab."], "doubts": ["Some of these results are doubtful; see the notes after them."], "notes_on_the_results": {"doubts": ["RuH(PF3)2* has a ligand that touches its Ru only by another atom than the usual P, which is 3.49 Å away.", "RuH(PF3)2* is 0.12 eV higher in rev-vdW-DF2 in the lowest pose found with no bond past the usual limit.", "On a rigid slab the saddle has no imaginary mode, so its lowest one is left out of the rates."]}, "run_times": ["a search for a fragment's poses with the learned potential PET-MAD (113 atoms): 1,298 s on 16 vCPUs (Intel Xeon).", "a search for a step's saddles with the learned potential PET-MAD (113 atoms): 1,670 s on 16 vCPUs (AMD EPYC).", "rev-vdW-DF2 search for a saddle and its ends in our DFT code, with the learned potential PET-MAD choosing the steps, 2 runs (113 atoms): 355 to 2,940 s each on 16 vCPUs (AMD EPYC).", "rev-vdW-DF2 relaxation of a slab in our DFT code (100 atoms): 82 s on 16 vCPUs (AMD EPYC).", "rev-vdW-DF2 single point on a slab in our DFT code, with a search for lower electronic states, 3 runs (100 to 113 atoms): 47 to 2,787 s each on 16 vCPUs (AMD EPYC, Intel Xeon).", "r²SCAN+rVV10 single point on a slab in our DFT code, with a search for lower electronic states, 2 runs (100 to 113 atoms): 266 to 603 s each on 16 vCPUs (AMD EPYC).", "optB88-vdW single point on a slab in our DFT code, with a search for lower electronic states, 2 runs (100 to 113 atoms): 78 to 98 s each on 16 vCPUs (AMD EPYC).", "RPBE single point on a slab in our DFT code, with a search for lower electronic states, 2 runs (100 to 113 atoms): 54 to 96 s each on 16 vCPUs (AMD EPYC).", "searches for saddles and their ends with a learned potential, and not DFT (113 atoms): 8 s on one shared H100.", "rev-vdW-DF2 force constants of an adsorbate by finite differences in our DFT code, 3 runs (113 atoms): 817 to 1,166 s each on 16 vCPUs (AMD EPYC, Intel Xeon)."]}